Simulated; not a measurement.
{"formula": "VRuIrAl", "space_group": "F-43m", "property": "Mössbauer parameters", "of": {"nucleus": "193Ir"}, "method": {"name": "r²SCAN", "program": "dft", "known_error": "In our tests its isomer shifts missed 7 measured ones by 0.12 mm/s on average, of a range of 2.5, but none was in an alloy."}, "notes": ["The parameters are for atoms at rest. They are calculated with harder PAW data than usual. Velocities are for the γ ray of 73 keV.", "The hyperfine field rests on the calculated magnetic order, leaves out its orbital and dipolar parts, which can be as large, and isn't given as a value. It has hardly been tested at this nucleus, and may be several times off.", "The isomer shift is against Ir metal, from the density at the nucleus by a straight line that is fitted to the measured shifts of 7 sites. So few sites make the known error itself unsure, and five of them are complex ions, which we calculated in salts of our own choice.", "The values leave out spin–orbit coupling.", "The remaining notes are on the crystal's structure and ground state.", "r²SCAN can give a metal moments that are too large, or that the real one lacks, and can choose the wrong order."], "caution": "The crystal's structure or ground state is in some doubt; see the notes after the results.", "values": {"sites": {"Ir": {"isomer_shift_mm_per_s": 0.46, "quadrupole_splitting_mm_per_s": 0, "contact_hyperfine_field_T": null}}}, "structure": {"cell": {"a": 5.996}, "sites": [["V", "4a", 0, 0, 0], ["Ru", "4c", 0.25, 0.25, 0.25], ["Ir", "4d", 0.75, 0.75, 0.75], ["Al", "4b", 0.5, 0.5, 0.5]], "relaxed_in": "r²SCAN", "starting_structure": "a calculated one from the Alexandria database"}, "ground_state": {"method": "r²SCAN", "program": "dft", "energy_above_hull_meV_per_atom": 43, "magnetic_order": "ferromagnetic", "kind_of_order_is_decided_in_this_method": false}, "notes_on_the_results": {"notes": ["At Ir the calculation gives a contact hyperfine field of −15.6 T, counted as positive along the crystal's net spin moment.", "By Löwdin's projections, Ir's d orbitals hold 8.03 electrons. These counts move charge from anions to cations, so they compare only between sites with like neighbours, and to about 0.03 electron.", "The remaining notes are on the crystal's structure and ground state.", "The magnetic order is undecided, since the lowest states are too close to rank with confidence."]}, "run_times": {"this_property": ["r²SCAN single point with electric field gradients (4 atoms, 26×26×26 k-mesh, spin-polarised, 800 eV cutoff): 65 s on 16 vCPUs (AMD EPYC).", "r²SCAN single point with electric field gradients (4 atoms, 19×19×19 k-mesh, spin-polarised, 800 eV cutoff): 1.7 min on 4 vCPUs (AMD EPYC).", "r²SCAN single point (4 atoms, 16×16×16 k-mesh, spin-polarised): 48 s on 4 vCPUs (AMD EPYC).", "Together these used 27 vCPU-minutes."]}}